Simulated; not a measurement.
{"series": "the passivants of one O vacancy (at O233, a vacancy of O) in a stack of nitrided SiO₂ on the polar faces of 4H-SiC, by the passivant", "what_changes": "the passivant", "about": "These values are gathered from the members' own records, and the series may have further members that aren't given here. A pair of members is compared in the methods that have both. The methods disagree on it if two put it in opposite orders, each by more than any stated margin, and it's otherwise too close to tell if one is within that margin. Signs are counted likewise. A percentage is null where the mean size is within the margin. Agreement between methods doesn't show that they're right.", "quantities": [{"quantity": "the binding energy against the free atoms or radicals, in eV, with the Fermi level at mid-gap in 4H-SiC", "methods_and_checks": ["Plane-wave PAW DFT, with waves that fade out about a cutoff of 510 eV and end at 561, the one k-point (¼, ¼, ¼) and 0.01 eV of Gaussian smearing. The meta-GGA r²SCAN and the screened hybrid HSE06 each relaxed all the atoms, at a fixed lattice. The learned potential PET-MAD proposed the forms. Each defect is in its lowest held charge, and a group such as OH is whole unless a note says otherwise. A layer's band edges are calculated apart, in the same functional on a k-mesh, and lined up by the potential at its inner atoms. They are the bulk material's, and lack a thin layer's confinement, though a monolayer's are those of the lone sheet. A crystal's have r²SCAN's shift from spin–orbit coupling, which nothing else has, and a glass's lie in the tails of its bands. Against 10 measured activation energies of H₂'s reaction with dangling bonds and of the H's loss, with zero-point terms, HSE06 was 0.35 eV off on average (16% of their size). That missed our marks, but beat predicting no change between like cases. The others' mean misses were: HISS 0.36 eV (17%), r²SCAN 0.39 eV (18%). At the Si and Ge of a channel, its barriers counted from H₂ in the gas were on average 0.33 eV too low (21%), and its energies to free an H atom 0.48 eV too high (18%). Some of the measured barriers count from H₂ dissolved in the oxide, which could move that first error by 0.1 eV (6%) either way. Those are all in Si, SiGe, SiC or SiO₂, and no other material's, passivant's or step's energy was checked. r²SCAN's anharmonic X–H stretches were on average 2.6% from 12 measured ones, some of them on free surfaces. That failed our check, as it did no better between like cases than predicting no change. Against 10 measured levels of dangling bonds at Si and SiC under SiO₂, HSE06 was 0.58 eV off on average (28% of the gap). That failed our check, as it did no better between like cases than predicting no change. On Si its +1/0 levels were on average 0.31 eV too low (28%), and its 0/−1 levels 0.13 eV too high (12%). On SiC those of a C adatom over a second-layer C, which may not be the measured centre, were 2.01 eV too high (62%). On the hollow site, which was tried afterwards, its +1/0 level was 0.43 eV too low (13%), and its 0/−1 level 0.92 eV too high (28%). Against 46 measured levels of main-group defects in bulk crystals, placed in the middle of such stacks' channels, HSE06 gave a value for 43, and was 0.13 eV off on average (7% of the gap). That missed our marks, but beat predicting no change between like cases. Against 24 measured levels of transition metals placed likewise, HSE06 was 0.18 eV off on average (13% of the gap). That passed our check. Against 9 measured levels in insulators, which are less surely assigned, HSE06 gave a value for 7, and was 0.54 eV off on average (8% of the insulator's calculated gap), mostly too low. That missed our marks, but beat predicting no change between like cases. Against 36 measured valence offsets at insulators, HSE06 was 0.73 eV off on average (36% of their size), mostly too low. That missed our marks, but beat predicting no change between like cases. HSE06's isotropic hyperfine couplings were a median of 22% from 9 measured ones. That missed our marks, but beat predicting no change between like cases."], "members": [{"member": "2 F", "note": "With the passivant: In HSE06's charge −1 and −2 the defect's rebonding has left C38 short of a bond, about 4 Å away and 3.3 Å into the 4H-SiC from interface 2, the C face, (000-1), of 4H-SiC under nitrided SiO₂. A carrier on such an atom counts as staying at the defect, but the place given and the model of the images don't follow it there. ", "HSE06": 7.25, "HISS": 7.51, "r²SCAN": 7.56}, {"member": "2 H", "note": "In HSE06's charge +2 the passivant has left the vacancy's neighbours, and bonds only to N15 and N7. That charge's energies and levels are those of the open vacancy with the passivant beside it. In HSE06's charge +1 the passivant has left the vacancy's neighbours, and bonds only to N15 and N7. That charge's energies and levels are those of the open vacancy with the passivant beside it. ", "HSE06": 5.21, "HISS": 5.41, "r²SCAN": 5.29}, {"member": "F", "HSE06": 3.42, "HISS": 3.69, "r²SCAN": 3.79}, {"member": "H", "note": "At mid-gap HSE06 has the charge 0 when bare, and +1 with the passivant. In HSE06's charge +1 the passivant has left the vacancy's neighbours, and bonds only to N15. That charge's energies and levels are those of the open vacancy with the passivant beside it. ", "HSE06": 2.33, "HISS": 2.36, "r²SCAN": 2.19}], "agreement": {"margin": 0.05, "all methods": {"on_each_member's_sign": {"agree": 4, "disagree": 0}, "on_each_pair's_order": {"agree": 6, "disagree": 0}}, "HISS against HSE06": {"on_each_member's_sign": {"agree": 4, "disagree": 0}, "on_each_pair's_order": {"agree": 6, "disagree": 0}, "mean_difference": 0.19, "mean_absolute_difference_as_percent_of_the_mean_size": 4.2, "mean_absolute_difference_in_changes_between_members_as_percent_of_their_mean_size": 4.7}, "r²SCAN against HSE06": {"on_each_member's_sign": {"agree": 4, "disagree": 0}, "on_each_pair's_order": {"agree": 6, "disagree": 0}, "mean_difference": 0.155, "mean_absolute_difference_as_percent_of_the_mean_size": 4.9, "mean_absolute_difference_in_changes_between_members_as_percent_of_their_mean_size": 10.6}}}, {"quantity": "the energy that passivation takes up, in eV, with atoms exchanged with their elements and the Fermi level at mid-gap in 4H-SiC", "methods_and_checks": ["Plane-wave PAW DFT, with waves that fade out about a cutoff of 510 eV and end at 561, the one k-point (¼, ¼, ¼) and 0.01 eV of Gaussian smearing. The meta-GGA r²SCAN and the screened hybrid HSE06 each relaxed all the atoms, at a fixed lattice. The learned potential PET-MAD proposed the forms. Each defect is in its lowest held charge, and a group such as OH is whole unless a note says otherwise. A layer's band edges are calculated apart, in the same functional on a k-mesh, and lined up by the potential at its inner atoms. They are the bulk material's, and lack a thin layer's confinement, though a monolayer's are those of the lone sheet. A crystal's have r²SCAN's shift from spin–orbit coupling, which nothing else has, and a glass's lie in the tails of its bands. Against 10 measured activation energies of H₂'s reaction with dangling bonds and of the H's loss, with zero-point terms, HSE06 was 0.35 eV off on average (16% of their size). That missed our marks, but beat predicting no change between like cases. The others' mean misses were: HISS 0.36 eV (17%), r²SCAN 0.39 eV (18%). At the Si and Ge of a channel, its barriers counted from H₂ in the gas were on average 0.33 eV too low (21%), and its energies to free an H atom 0.48 eV too high (18%). Some of the measured barriers count from H₂ dissolved in the oxide, which could move that first error by 0.1 eV (6%) either way. Those are all in Si, SiGe, SiC or SiO₂, and no other material's, passivant's or step's energy was checked. r²SCAN's anharmonic X–H stretches were on average 2.6% from 12 measured ones, some of them on free surfaces. That failed our check, as it did no better between like cases than predicting no change. Against 10 measured levels of dangling bonds at Si and SiC under SiO₂, HSE06 was 0.58 eV off on average (28% of the gap). That failed our check, as it did no better between like cases than predicting no change. On Si its +1/0 levels were on average 0.31 eV too low (28%), and its 0/−1 levels 0.13 eV too high (12%). On SiC those of a C adatom over a second-layer C, which may not be the measured centre, were 2.01 eV too high (62%). On the hollow site, which was tried afterwards, its +1/0 level was 0.43 eV too low (13%), and its 0/−1 level 0.92 eV too high (28%). Against 46 measured levels of main-group defects in bulk crystals, placed in the middle of such stacks' channels, HSE06 gave a value for 43, and was 0.13 eV off on average (7% of the gap). That missed our marks, but beat predicting no change between like cases. Against 24 measured levels of transition metals placed likewise, HSE06 was 0.18 eV off on average (13% of the gap). That passed our check. Against 9 measured levels in insulators, which are less surely assigned, HSE06 gave a value for 7, and was 0.54 eV off on average (8% of the insulator's calculated gap), mostly too low. That missed our marks, but beat predicting no change between like cases. Against 36 measured valence offsets at insulators, HSE06 was 0.73 eV off on average (36% of their size), mostly too low. That missed our marks, but beat predicting no change between like cases. HSE06's isotropic hyperfine couplings were a median of 22% from 9 measured ones. That missed our marks, but beat predicting no change between like cases."], "members": [{"member": "2 F", "note": "With the passivant: In HSE06's charge −1 and −2 the defect's rebonding has left C38 short of a bond, about 4 Å away and 3.3 Å into the 4H-SiC from interface 2, the C face, (000-1), of 4H-SiC under nitrided SiO₂. A carrier on such an atom counts as staying at the defect, but the place given and the model of the images don't follow it there. ", "HSE06": -5.7, "HISS": -6.21, "r²SCAN": -5.85}, {"member": "2 H", "note": "In HSE06's charge +2 the passivant has left the vacancy's neighbours, and bonds only to N15 and N7. That charge's energies and levels are those of the open vacancy with the passivant beside it. In HSE06's charge +1 the passivant has left the vacancy's neighbours, and bonds only to N15 and N7. That charge's energies and levels are those of the open vacancy with the passivant beside it. ", "HSE06": -0.68, "HISS": -0.88, "r²SCAN": -0.62}, {"member": "F", "HSE06": -2.64, "HISS": -3.04, "r²SCAN": -2.93}, {"member": "H", "note": "At mid-gap HSE06 has the charge 0 when bare, and +1 with the passivant. In HSE06's charge +1 the passivant has left the vacancy's neighbours, and bonds only to N15. That charge's energies and levels are those of the open vacancy with the passivant beside it. ", "HSE06": -0.07, "HISS": -0.1, "r²SCAN": 0.15}], "agreement": {"margin": 0.05, "all methods": {"on_each_member's_sign": {"agree": 3, "disagree": 1}, "on_each_pair's_order": {"agree": 6, "disagree": 0}}, "HISS against HSE06": {"on_each_member's_sign": {"agree": 4, "disagree": 0}, "on_each_pair's_order": {"agree": 6, "disagree": 0}, "mean_difference": -0.285, "mean_absolute_difference_as_percent_of_the_mean_size": 12.5, "mean_absolute_difference_in_changes_between_members_as_percent_of_their_mean_size": 8.7}, "r²SCAN against HSE06": {"on_each_member's_sign": {"agree": 3, "disagree": 1}, "on_each_pair's_order": {"agree": 6, "disagree": 0}, "mean_difference": -0.04, "mean_absolute_difference_as_percent_of_the_mean_size": 7.9, "mean_absolute_difference_in_changes_between_members_as_percent_of_their_mean_size": 9.2}}}, {"quantity": "the level 0/−1 with the passivant, in eV over the valence edge of 4H-SiC", "methods_and_checks": ["Plane-wave PAW DFT, with waves that fade out about a cutoff of 510 eV and end at 561, the one k-point (¼, ¼, ¼) and 0.01 eV of Gaussian smearing. The meta-GGA r²SCAN and the screened hybrid HSE06 each relaxed all the atoms, at a fixed lattice. The learned potential PET-MAD proposed the forms. Each defect is in its lowest held charge, and a group such as OH is whole unless a note says otherwise. A layer's band edges are calculated apart, in the same functional on a k-mesh, and lined up by the potential at its inner atoms. They are the bulk material's, and lack a thin layer's confinement, though a monolayer's are those of the lone sheet. A crystal's have r²SCAN's shift from spin–orbit coupling, which nothing else has, and a glass's lie in the tails of its bands. Against 10 measured activation energies of H₂'s reaction with dangling bonds and of the H's loss, with zero-point terms, HSE06 was 0.35 eV off on average (16% of their size). That missed our marks, but beat predicting no change between like cases. The others' mean misses were: HISS 0.36 eV (17%), r²SCAN 0.39 eV (18%). At the Si and Ge of a channel, its barriers counted from H₂ in the gas were on average 0.33 eV too low (21%), and its energies to free an H atom 0.48 eV too high (18%). Some of the measured barriers count from H₂ dissolved in the oxide, which could move that first error by 0.1 eV (6%) either way. Those are all in Si, SiGe, SiC or SiO₂, and no other material's, passivant's or step's energy was checked. r²SCAN's anharmonic X–H stretches were on average 2.6% from 12 measured ones, some of them on free surfaces. That failed our check, as it did no better between like cases than predicting no change. Against 10 measured levels of dangling bonds at Si and SiC under SiO₂, HSE06 was 0.58 eV off on average (28% of the gap). That failed our check, as it did no better between like cases than predicting no change. On Si its +1/0 levels were on average 0.31 eV too low (28%), and its 0/−1 levels 0.13 eV too high (12%). On SiC those of a C adatom over a second-layer C, which may not be the measured centre, were 2.01 eV too high (62%). On the hollow site, which was tried afterwards, its +1/0 level was 0.43 eV too low (13%), and its 0/−1 level 0.92 eV too high (28%). Against 46 measured levels of main-group defects in bulk crystals, placed in the middle of such stacks' channels, HSE06 gave a value for 43, and was 0.13 eV off on average (7% of the gap). That missed our marks, but beat predicting no change between like cases. Against 24 measured levels of transition metals placed likewise, HSE06 was 0.18 eV off on average (13% of the gap). That passed our check. Against 9 measured levels in insulators, which are less surely assigned, HSE06 gave a value for 7, and was 0.54 eV off on average (8% of the insulator's calculated gap), mostly too low. That missed our marks, but beat predicting no change between like cases. Against 36 measured valence offsets at insulators, HSE06 was 0.73 eV off on average (36% of their size), mostly too low. That missed our marks, but beat predicting no change between like cases. HSE06's isotropic hyperfine couplings were a median of 22% from 9 measured ones. That missed our marks, but beat predicting no change between like cases."], "members": [{"member": "2 F", "note": "In HSE06 these two charges are never the lowest together. With the passivant: In HSE06's charge −1 and −2 the defect's rebonding has left C38 short of a bond, about 4 Å away and 3.3 Å into the 4H-SiC from interface 2, the C face, (000-1), of 4H-SiC under nitrided SiO₂. A carrier on such an atom counts as staying at the defect, but the place given and the model of the images don't follow it there. ", "HSE06": 2.57, "HISS": 2.8, "TASK": 1.86, "r²SCAN": 1.86}, {"member": "F", "HSE06": 1.6, "HISS": 2.02, "TASK": 1.18, "r²SCAN": 1.2}, {"member": "H", "note": "In HSE06 these two charges are never the lowest together. In HSE06's charge +1 the passivant has left the vacancy's neighbours, and bonds only to N15. That charge's energies and levels are those of the open vacancy with the passivant beside it. ", "HSE06": 1.97, "HISS": 2.32, "TASK": 1.26, "r²SCAN": 1.5}], "agreement": {"margin": 0.05, "HISS against HSE06": {"on_each_member's_sign": {"agree": 3, "disagree": 0}, "on_each_pair's_order": {"agree": 3, "disagree": 0}, "mean_difference": 0.333, "mean_absolute_difference_as_percent_of_the_mean_size": 16.3, "mean_absolute_difference_in_changes_between_members_as_percent_of_their_mean_size": 19.6}, "TASK against HSE06": {"on_each_member's_sign": {"agree": 3, "disagree": 0}, "on_each_pair's_order": {"agree": 3, "disagree": 0}, "mean_difference": -0.613, "mean_absolute_difference_as_percent_of_the_mean_size": 30.0, "mean_absolute_difference_in_changes_between_members_as_percent_of_their_mean_size": 29.9}, "r²SCAN against HSE06": {"on_each_member's_sign": {"agree": 3, "disagree": 0}, "on_each_pair's_order": {"agree": 3, "disagree": 0}, "mean_difference": -0.527, "mean_absolute_difference_as_percent_of_the_mean_size": 25.7, "mean_absolute_difference_in_changes_between_members_as_percent_of_their_mean_size": 32.0}}}, {"quantity": "the level +1/0 with the passivant, in eV over the valence edge of 4H-SiC", "methods_and_checks": ["Plane-wave PAW DFT, with waves that fade out about a cutoff of 510 eV and end at 561, the one k-point (¼, ¼, ¼) and 0.01 eV of Gaussian smearing. The meta-GGA r²SCAN and the screened hybrid HSE06 each relaxed all the atoms, at a fixed lattice. The learned potential PET-MAD proposed the forms. Each defect is in its lowest held charge, and a group such as OH is whole unless a note says otherwise. A layer's band edges are calculated apart, in the same functional on a k-mesh, and lined up by the potential at its inner atoms. They are the bulk material's, and lack a thin layer's confinement, though a monolayer's are those of the lone sheet. A crystal's have r²SCAN's shift from spin–orbit coupling, which nothing else has, and a glass's lie in the tails of its bands. Against 10 measured activation energies of H₂'s reaction with dangling bonds and of the H's loss, with zero-point terms, HSE06 was 0.35 eV off on average (16% of their size). That missed our marks, but beat predicting no change between like cases. The others' mean misses were: HISS 0.36 eV (17%), r²SCAN 0.39 eV (18%). At the Si and Ge of a channel, its barriers counted from H₂ in the gas were on average 0.33 eV too low (21%), and its energies to free an H atom 0.48 eV too high (18%). Some of the measured barriers count from H₂ dissolved in the oxide, which could move that first error by 0.1 eV (6%) either way. Those are all in Si, SiGe, SiC or SiO₂, and no other material's, passivant's or step's energy was checked. r²SCAN's anharmonic X–H stretches were on average 2.6% from 12 measured ones, some of them on free surfaces. That failed our check, as it did no better between like cases than predicting no change. Against 10 measured levels of dangling bonds at Si and SiC under SiO₂, HSE06 was 0.58 eV off on average (28% of the gap). That failed our check, as it did no better between like cases than predicting no change. On Si its +1/0 levels were on average 0.31 eV too low (28%), and its 0/−1 levels 0.13 eV too high (12%). On SiC those of a C adatom over a second-layer C, which may not be the measured centre, were 2.01 eV too high (62%). On the hollow site, which was tried afterwards, its +1/0 level was 0.43 eV too low (13%), and its 0/−1 level 0.92 eV too high (28%). Against 46 measured levels of main-group defects in bulk crystals, placed in the middle of such stacks' channels, HSE06 gave a value for 43, and was 0.13 eV off on average (7% of the gap). That missed our marks, but beat predicting no change between like cases. Against 24 measured levels of transition metals placed likewise, HSE06 was 0.18 eV off on average (13% of the gap). That passed our check. Against 9 measured levels in insulators, which are less surely assigned, HSE06 gave a value for 7, and was 0.54 eV off on average (8% of the insulator's calculated gap), mostly too low. That missed our marks, but beat predicting no change between like cases. Against 36 measured valence offsets at insulators, HSE06 was 0.73 eV off on average (36% of their size), mostly too low. That missed our marks, but beat predicting no change between like cases. HSE06's isotropic hyperfine couplings were a median of 22% from 9 measured ones. That missed our marks, but beat predicting no change between like cases."], "members": [{"member": "2 H", "note": "In HSE06 these two charges are never the lowest together. In HSE06's charge +2 the passivant has left the vacancy's neighbours, and bonds only to N15 and N7. That charge's energies and levels are those of the open vacancy with the passivant beside it. In HSE06's charge +1 the passivant has left the vacancy's neighbours, and bonds only to N15 and N7. That charge's energies and levels are those of the open vacancy with the passivant beside it. ", "HSE06": -0.53, "HISS": -0.6, "TASK": -1.48, "r²SCAN": -0.96}, {"member": "F", "HSE06": -0.11, "HISS": 0.12, "TASK": -1.12, "r²SCAN": -0.54}, {"member": "H", "note": "In HSE06 these two charges are never the lowest together. In HSE06's charge +1 the passivant has left the vacancy's neighbours, and bonds only to N15. That charge's energies and levels are those of the open vacancy with the passivant beside it. ", "HSE06": 2.87, "HISS": 3.06, "TASK": 2.71, "r²SCAN": 2.4}], "agreement": {"margin": 0.05, "HISS against HSE06": {"on_each_member's_sign": {"agree": 2, "disagree": 1}, "on_each_pair's_order": {"agree": 3, "disagree": 0}, "mean_difference": 0.117, "mean_absolute_difference_as_percent_of_the_mean_size": 14.0, "mean_absolute_difference_in_changes_between_members_as_percent_of_their_mean_size": 8.8}, "TASK against HSE06": {"on_each_member's_sign": {"agree": 3, "disagree": 0}, "on_each_pair's_order": {"agree": 3, "disagree": 0}, "mean_difference": -0.707, "mean_absolute_difference_as_percent_of_the_mean_size": 60.4, "mean_absolute_difference_in_changes_between_members_as_percent_of_their_mean_size": 25.0}, "r²SCAN against HSE06": {"on_each_member's_sign": {"agree": 3, "disagree": 0}, "on_each_pair's_order": {"agree": 3, "disagree": 0}, "mean_difference": -0.443, "mean_absolute_difference_as_percent_of_the_mean_size": 37.9, "mean_absolute_difference_in_changes_between_members_as_percent_of_their_mean_size": 1.2}}}]}